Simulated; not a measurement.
{"formula": "C2H3KS3", "space_group": "P2_1/c", "property": "lattice thermal conductivity", "of": {"temperature_K": 300}, "method": {"name": "the phonons' Boltzmann equation with three-phonon, four-phonon and isotope scattering, and wave-like tunnelling between branches, on forces from r²SCAN+rVV10", "program": "The DFT code, phono3py 4.13 and FourPhonon 1.3, with our own scripts for the force constants", "known_error": "In our tests near 300 K, some in PBEsol, crystals that were too anharmonic for this method or had imaginary modes came out at 0.3 to 4 times the measured value."}, "notes": ["An element's sites are numbered in the order in which the structure lists them.", "Wavevectors q are in the reciprocal axes of the conventional cell.", "The remaining notes are on the crystal's structure and ground state.", "The gap in r²SCAN+rVV10 is typically 20 to 30% too narrow, by our tests."], "caution": "Some of these results are doubtful; see the notes after them.", "values": {"conductivity_W_per_m_K": null}, "structure": {"cell": {"a": 7.552, "b": 6.519, "c": 12.718, "beta": 91.39}, "sites": [["K", "4e", 0.0022, 0.1793, 0.1181], ["C", "4e", 0.2067, 0.1964, 0.3835], ["C", "4e", 0.4541, 0.5388, 0.1656], ["H", "4e", 0.3879, 0.0315, 0.7319], ["H", "4e", 0.4165, 0.0383, 0.5923], ["H", "4e", 0.4216, 0.7014, 0.1603], ["S", "4e", 0.0189, 0.679, 0.1285], ["S", "4e", 0.3122, 0.0096, 0.3078], ["S", "4e", 0.3205, 0.1297, 0.9548]], "relaxed_in": "r²SCAN+rVV10", "starting_structure": "a measured one from the Crystallography Open Database"}, "ground_state": {"method": "r²SCAN+rVV10", "program": "dft", "energy_above_hull_meV_per_atom": 99, "magnetic_order": "none"}, "notes_on_the_results": {"notes": ["The conductivity isn't settled, since at 300 K the calculated widths of its phonons are on average 87.9% of their frequencies, counting none as over 100%, and we trust this perturbation theory only up to 8%. Without four-phonon scattering, whose calculated rates are unsure once they are so high, the mean width would be 25.2%. The fitted force constants give no imaginary phonon.", "Much of the heat would pass by tunnelling between modes, which this method overestimates in a crystal of weakly bound layers, chains or molecules. The solution itself came to 0.60 W/(m K), as a mean over directions. That and the figures below may be far off, and count as no values. In our tests, crystals that were too anharmonic mostly came out at 0.4 to 0.9 times their measured conductivities, but CuI at 4 times. The force constants were fitted to the forces in 70 randomly displaced supercells, with Born charges found by perturbation theory with r²SCAN.", "By direction, the solution came to 0.39 W/(m K) along a, 0.67 along b and 0.75 along c. The lowest isn't settled, since much of it is tunnelling between modes, which this method overestimates across weakly bound layers or chains.", "The heat capacity is 1.41 MJ/(m³ K). In displacements as large as classical thermal motion's, the cubic forces are 17% of the harmonic ones. The strongest bonds set that figure, which says little of a loosely held atom. Over all the modes, most of which carry little heat, the phonons' widths are on average 87.9% of their frequencies, and would be 25.2% without four-phonon scattering. Four-phonon collisions make 74% of the scattering of those that carry the heat.", "Half of the heat is carried by phonons below 848 cm⁻¹, and nine tenths below 855, in a spectrum that reaches 3120 and whose widest gap runs from 1449 to 3013. Half is carried by free paths of over 0.03 nm, in modes that hold 0.87% of the heat capacity. Half is carried by phonons that are faster than 0.54 km/s, and half by those that live longer than 0.08 ps. These medians follow whichever modes still carry the heat, so more scattering can raise them.", "By frequency, in steps of 200 cm⁻¹ from zero, the shares of the heat are 19, 8, 8, 1, 59 and 5%. By branch, counted from the lowest at each wavevector, the first 6 carry 7, 4, 2, 1, 2 and 0%, and the other 102 together 83%.", "These are the 8 modes with the largest shares of the heat on this mesh of 147 wavevectors, each with its number of equivalent wavevectors, its frequency, speed and lifetime, and their joint share: branch 72 at q = (0, 1/7, 1/3), ×4, 849 cm⁻¹, 0.94 km/s, 0.17 ps, 4.0%; branch 71 at q = (1/7, 1/7, 0), ×4, 848 cm⁻¹, 0.76 km/s, 0.23 ps, 3.5%; branch 1 at q = (1/7, 0, 0), ×2, 10 cm⁻¹, 1.9 km/s, 0.02 ps, 3.5%; branch 71 at q = (1/7, 0, −1/3), ×2, 850 cm⁻¹, 0.60 km/s, 0.48 ps, 2.3%; branch 72 at q = (1/7, 1/7, 1/3), ×4, 853 cm⁻¹, 0.80 km/s, 0.10 ps, 1.6%; branch 71 at q = (2/7, 2/7, 0), ×4, 850 cm⁻¹, 0.47 km/s, 0.28 ps, 1.6%; branch 84 at q = (1/7, 0, 0), ×2, 1037 cm⁻¹, 1.9 km/s, 0.06 ps, 1.6%; branch 71 at q = (1/7, 1/7, −1/3), ×4, 849 cm⁻¹, 0.63 km/s, 0.14 ps, 1.5%. The modes nearest Γ also stand for the longer waves that the mesh misses, so their shares, and those of the lowest frequencies, depend on the mesh. The four-phonon rates are sampled at random, so the lifetime and share of a mode that is scattered mostly that way can be far off.", "It would be 16% higher without four-phonon scattering, the same with one isotope of each element, and the same by relaxation times. Tunnelling between modes gives 100% of it, or 0.60 W/(m K), which is left out of the shares of the heat above. In grains of 100 nm, whose walls scatter every phonon, it is 0.60 W/(m K), or 100% as much. That includes 0.60 W/(m K) of tunnelling, which was calculated again with the walls' scattering added to the modes' widths. Of the heat in those grains, tunnelling aside, half is carried below 848 cm⁻¹ and nine tenths below 855, and the lowest three branches carry 13%. Tunnelling isn't calculated again for the mean values without four-phonon scattering and with one isotope of each element, but is held at 0.60 W/(m K).", "By the fitted force constants, the lowest optical mode at Γ is 28 cm⁻¹, with 59% of its kinetic energy on S (32% on S3 and 27% on S2) and 32% on K; and the lowest mode of the waves that double the cell, at q = (0, 0, 1/2), is 18 cm⁻¹, with 58% of its kinetic energy on S (21% on S2 and 21% on S3), 24% on K and 16% on C. Under 40 cm⁻¹ the fit can be off by tens of cm⁻¹, and can hide a weak instability. A mode can be low because its atoms are heavy, so these shares needn't show which atom is held most loosely.", "At 300 K its phonons are strongly damped. Heat then also shifts their frequencies, which is left out, and can change the value by a third or more. The widths and the four-phonon share may be too high, and the conductivity too low, since the crystal has stiff bonds, with phonons up to 3120 cm⁻¹, and where such bonds swing, as in a molecular ion, this method can overstate four-phonon scattering. Hydrogen's zero-point motion is large, and its effect on the force constants is left out. In our test, r²SCAN gave LiH 1.5 times its measured conductivity, and NaH 3 times a pressed pellet's.", "In its harmonic spectrum, by frozen waves, a mode at Γ or on the zone's boundary is too soft, beside the calculation's noise, to be sure of its frequency or that it's real."]}, "run_times": {"this_property": ["Drawing of randomly displaced supercells: 4 s on 4 vCPUs (Intel Xeon).", "r²SCAN+rVV10 single point, 74 runs: from 12 s (108 atoms, 2×2×2 k-mesh) to 48 s (180 atoms, 6 k-points) on 16 vCPUs (AMD EPYC), summing to 27 min.", "r²SCAN DFPT permittivity and Born charges with their ground state (36 atoms, 24 k-points, further k-points of its own for the field's response): 31 s on 16 vCPUs (AMD EPYC).", "phono3py and FourPhonon, phonon Boltzmann transport with three-phonon scattering and randomly sampled four-phonon processes, after a fit of force constants to given forces (36 atoms, 147 three-phonon q-points): 12 min on 16 vCPUs (AMD EPYC).", "Together these used 11 vCPU-hours."]}}